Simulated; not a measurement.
{"formula": "CoTh6Cl15", "space_group": "Im-3m", "property": "spin–orbit splittings at the band edges", "method": {"name": "r²SCAN with spin–orbit coupling", "program": "dft", "known_error": "In our tests on 11 semiconductors with no atom heavier than tellurium, r²SCAN's split-off energies were typically 5% under the measured ones (in Carrier and Wei, arXiv:cond-mat/0403409), while its gaps are usually too narrow, and its spin splittings have had only one test against measurement (Sakano et al., arXiv:1205.3005)."}, "notes": ["The bands, and so the gap, were made self-consistent with spin–orbit coupling, with no atom moved.", "The crystal has an inversion, which with time reversal keeps every level twofold, so no band's spins are split.", "The remaining notes are on the crystal's structure and ground state.", "With spin–orbit coupling a gap in r²SCAN+rVV10 is usually too narrow, so it needn't be nearer the real one than the gap without."], "caution": "The crystal's structure or ground state is in some doubt; see the notes after the results.", "structure": {"cell": {"a": 11.107}, "sites": [["Co", "2a", 0, 0, 0], ["Th", "12e", 0.2461, 0, 0], ["Cl", "6b", 0, 0.5, 0.5], ["Cl", "24h", 0, 0.2512, 0.2512]], "relaxed_in": "r²SCAN+rVV10", "starting_structure": "a calculated one from the Alexandria database"}, "values": {"r²SCAN_gap_without_the_coupling_eV": 0.95, "r²SCAN_gap_with_the_coupling_eV": 0.72, "valence_top_at": "Γ", "conduction_bottom_at": "Γ", "valence_split_off_energy_eV": 0.34, "valence_spin_splitting_meV": 0, "valence_spin_splitting_coefficient_α_eV_Å": 0, "conduction_spin_splitting_meV": 0, "conduction_spin_splitting_coefficient_α_eV_Å": 0}, "ground_state": {"method": "r²SCAN+rVV10", "program": "dft", "energy_above_hull_meV_per_atom": 0, "magnetic_order": "none"}, "notes_on_the_results": {"notes": ["Without the coupling, the valence edge at Γ is a threefold level. With it, the edge there is twofold, counting spins, and a fourfold level lies 343 meV lower, which is the split-off energy. The coupling has the reverse of its sign in p orbitals, so papers often give this energy a minus sign.", "Without the coupling, the conduction edge at Γ is a threefold level. With it, the second pair of levels there lies under 1 meV higher than the first, and the third 16 meV higher. The closest fit to one threefold level has a split-off energy of 16 meV, with the reverse of the coupling's sign in p orbitals. That doesn't count as a value, since without the coupling another level lies only 257 meV beyond it, and may be among those pairs.", "The remaining notes are on the crystal's structure and ground state.", "At its size, the gap in r²SCAN+rVV10 is typically 20 to 40% too narrow, by our tests, and can be under half the real one."]}, "run_times": {"this_property": ["r²SCAN single point, 2 runs (22 atoms): 17 s (3×3×3 k-mesh) and 28 s (4×4×4 k-mesh) on 4 vCPUs (Intel Xeon).", "r²SCAN single point with band energies (22 atoms, 32 k-points, bands at 19 k-points): 17 s on 16 vCPUs (Intel Xeon).", "r²SCAN single point with band energies (22 atoms, 32 k-points, bands at 2 k-points): 26 s on 4 vCPUs (Intel Xeon).", "r²SCAN+SOC single point with band energies (22 atoms, 3×3×3 k-mesh, with a search for the band edges over many further k-points): 51 s on 16 vCPUs (Intel Xeon).", "Together these used 23 vCPU-minutes."]}}